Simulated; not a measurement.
{"formula": "CoIn6Bi2", "space_group": "P-62m", "property": "electric field gradients and quadrupole couplings", "method": {"name": "r²SCAN+rVV10", "program": "dft", "known_error": "In our tests on 74 crystals, none a known magnet or with a U, 83 quadrupole couplings lay typically 10% from the measured ones, but small ones can be far off, and in four salts with nearly degenerate d orbitals Fe's Mössbauer splittings were mostly 1.6 to 3 times too large."}, "notes": ["The gradients are for atoms at rest. Vzz is the tensor's principal value of largest size. A coupling is the size of eQVzz/h, for the isotope's tabulated quadrupole moment Q (Stone, IAEA, INDC(NDS)-0833, 2021, and for Bi arXiv:2503.19488). A site's number counts its element's sites in the structure's order. The gradients are calculated with harder PAW data than usual, which can change the gradients at elements other than Bi by about a tenth.", "Spin–orbit coupling is left out, which can move the gradients at and beside In and Bi. In our tests it moved some heavy elements' by next to nothing, and Bi's in Bi₂Se₃ by over half.", "The gradients are those of the magnetic state, whose order, uneven filling of the orbitals or slight distortion can give a site a gradient or an asymmetry that the structure's symmetry forbids. Where it makes a site's atoms differ, the largest is given. An NQR line leaves out the hyperfine field of that order, which would split it.", "The remaining notes are on the crystal's structure and ground state.", "r²SCAN puts the magnetic metals Cr, Fe and Co too low in energy beside many of their compounds, so one that has been made can seem unstable, most of all where that element is among its competing phases.", "r²SCAN+rVV10 can give a metal moments that are too large, or that the real one lacks, and can choose the wrong order."], "caution": "Some of these results are doubtful; see the notes after them.", "values": {"sites": {"Co": {"Vzz_1e21_V_per_m2": null}, "In1": {"Vzz_1e21_V_per_m2": -13.7, "asymmetry": 0.3, "isotope": "115In", "quadrupole_coupling_size_MHz": 255, "highest_NQR_line_MHz": 42.2}, "In2": {"Vzz_1e21_V_per_m2": -9.36, "asymmetry": 0.64, "isotope": "115In", "quadrupole_coupling_size_MHz": 175, "highest_NQR_line_MHz": 28.1}, "Bi": {"Vzz_1e21_V_per_m2": 4.73, "asymmetry": 0.68, "Vzz_axis": "at right angles to c (towards a neighbouring In)", "isotope": "209Bi", "quadrupole_coupling_size_MHz": 48.3, "highest_NQR_line_MHz": 7.73}}}, "structure": {"cell": {"a": 7.901, "c": 4.171}, "sites": [["Co", "1a", 0, 0, 0], ["In", "3f", 0.3458, 0, 0], ["In", "3g", 0.7732, 0, 0.5], ["Bi", "2d", "1/3", "2/3", 0.5]], "relaxed_in": "r²SCAN+rVV10", "starting_structure": "a calculated one from the Alexandria database"}, "ground_state": {"method": "r²SCAN+rVV10", "program": "dft", "energy_above_hull_meV_per_atom": 100, "magnetic_order": "antiferromagnetic", "kind_of_order_is_decided_in_this_method": false}, "notes_on_the_results": {"notes": ["In 10²¹ V/m², Vzz comes out as +0.64 (asymmetry 0.68) at Co. That isn't given as a value, since it changes much with the k-points.", "At Bi, a coarser mesh of k-points changes the gradient by 9%.", "By Löwdin's projections, Bi's p orbital along the axis of Vzz holds 1.02 electrons, and the two across it 1.06 each on average. These counts move charge from anions to cations, so they compare only between sites with like neighbours, and to about 0.03 electron. In our tests an imbalance of under 0.2 electron followed the gradient poorly.", "At In1 and In2, a coarser mesh of k-points may change the gradient by up to a quarter, or by 0.04 × 10²¹ V/m² where it is small.", "The remaining notes are on the crystal's structure and ground state.", "The magnetic order is undecided, since the lowest states are too close to rank with confidence.", "A non-collinear magnetic order, of which none was calculated, is likely to be lower.", "In its magnetic order, a distortion strains the crystal by up to 1.2% and shifts atoms by up to 0.05 Å, which is averaged out in the structure that is given."]}, "run_times": {"this_property": ["r²SCAN+rVV10 single point with electric field gradients, 2 runs (18 atoms, spin-polarised, 800 eV cutoff): 11 min (210 k-points) and 22 min (416 k-points) on 16 vCPUs (Intel Xeon).", "r²SCAN+rVV10 single point (18 atoms, 288 k-points, spin-polarised): 10 min on 16 vCPUs (Intel Xeon).", "Together these used 12 vCPU-hours."]}}